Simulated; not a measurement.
{"formula": "Y2MgRu3", "space_group": "P6_3/mmc", "property": "orbital make-up of the electronic states", "method": {"name": "r²SCAN, with Löwdin's projections of the states", "program": "our DFT code", "known_error": "In our tests on 61 crystals, our DFT code and VASP agreed within 0.05 eV on a centre and 1 point on a share nine times in ten, but another choice of orbitals often changes a share by 10 to 60% of itself, and typically moves a centre by 0.1 eV, or by 0.3 for an early metal's d and 0.7 for a metal's p."}, "notes": ["Our DFT code projects the states on free atoms' orbitals, made orthogonal by Löwdin's method, and our own script averages over energy, so counts and shares are approximate.", "A shell's centre is the mean energy of the middle 80% of its filled states, over all its element's atoms, and its marks are the means around their 10% and 90% points. Its count includes its share of the bonds, so a formally empty shell has one too.", "Energies are from the Fermi level, and states are counted down to −12 eV, or −17 for Y 4d. A shell may have gaps between its marks, so its centre is a mean and needn't be a level. Weight in a distant band can pull a mark far out, and the centre too.", "Densities of states are of both spins, and are converged to about 5%, except beside narrow peaks and in dips. Those at the Fermi level are averaged over about 0.1 eV, so beside a steep edge they take in its tail.", "The rest of the states lies in shells that aren't named, such as most elements' outer s, or in no orbital, as between the atoms. Most metals' empty p shells aren't projected on, so their neighbours' counts and shares take in part of that weight.", "The d shell of Y is wide enough to take in part of the neighbours' states, so its weight in the filled states and at the Fermi level can be too high.", "The remaining notes are on the crystal's structure and ground state.", "r²SCAN can give a metal moments that are too large, or that the real one lacks, and can choose the wrong order."], "caution": "The crystal's structure or ground state is in some doubt; see the notes after the results.", "values": {"filled_shells": {"Y 4d": {"electrons_per_atom": 2.1, "centre_eV": -2.04, "lower_mark_eV": -3.9, "upper_mark_eV": -0.3}, "Ru 4d": {"electrons_per_atom": 7.4, "centre_eV": -2.21, "lower_mark_eV": -3.8, "upper_mark_eV": -0.6}}, "states_at_the_fermi_level_per_eV_per_atom": 0.79, "mean_states_per_eV_per_atom_in_ranges_from_the_fermi_level": {"−1.5 to 0 eV": 0.98, "−0.3 to 0 eV": 0.78, "0 to 0.3 eV": 0.69, "0 to 1.5 eV": 0.82}, "shares_at_the_fermi_level_percent": {"Ru 4d": 48, "Y 4d": 34, "the rest": 18}, "states_at_the_fermi_level_per_eV_per_atom_of_its_element": {"Y 4d": 0.81, "Ru 4d": 0.75}}, "structure": {"cell": {"a": 5.409, "c": 8.843}, "sites": [["Y", "4f", "1/3", "2/3", 0.071], ["Mg", "2a", 0, 0, 0], ["Ru", "6h", 0.8286, 0.6572, 0.25]], "relaxed_in": "r²SCAN", "starting_structure": "a calculated one from the Open Quantum Materials Database"}, "ground_state": {"method": "r²SCAN", "program": "our DFT code", "energy_above_hull_meV_per_atom": 54, "magnetic_order": "ferromagnetic", "kind_of_order_is_decided_in_this_method": false}, "notes_on_the_results": {"notes": ["Within 1.5 eV of the Fermi level the density of states, per eV and atom and averaged over about 0.1 eV, is highest (1.42) at the lower end of that range. Within 1.5 eV of the Fermi level it is lowest (0.56) at +0.40 eV.", "The remaining notes are on the crystal's structure and ground state.", "The magnetic order is undecided, since the lowest states are too close to rank with confidence.", "The ground state leaves out spin–orbit coupling, which is strong on Ru, and can change or remove the moments, and with them the order and any gap."]}, "run_times": {"this_property": ["Our DFT code, r²SCAN single point with density of states (12 atoms, 256 k-points, 1,568-point k-mesh for the density of states, spin-polarised): 39 s on 16 vCPUs (AMD EPYC)."]}}